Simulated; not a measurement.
{"material": "AlN with Ga on 8.33% of the cation sites and La on 8.33% of the cation sites, stress-free", "series": ["AlN with 4 X on cation sites and 4 La on cation sites, in a cell of 48 formula units, stress-free: the element X changes", "AlN with 4 Ga on cation sites and 4 X on cation sites, in a cell of 48 formula units, stress-free: the element X changes", "AlN with n Ga on cation sites and n La on cation sites, in a cell of 48 formula units, stress-free: the number n changes"], "method": "Plane-wave PAW DFT in our DFT code, with static nuclei, in a neutral periodic cell of 48 formula units, Al40Ga4La4N48. Structures were searched with the learned potential PET-MAD, which also proposed the steps, and relaxed on r²SCAN+rVV10's forces at the k-point (¼, ¼, ¼). Values in r²SCAN, PBEsol and LDA are each relaxed again in that functional, on its own lattice, and HSE06's are single points on the r²SCAN+rVV10 structures. Energies, gaps and charges are taken on four k-points that include Γ, after a search for lower electronic states, which also tries spin in the main method, and in the others if the gap is narrow. A gap is between the last filled and the first empty level there, a defect's included. The smooth cutoff is centred at 570 eV, or 510 eV in HSE06. The cell's size and c/a are free, and it keeps its hexagonal or cubic shape. The cations are in one fixed quasi-random arrangement. Coordinations are Hoppe's effective ones, with their weighted bond lengths. The layered structure is the wurtzite's own cell, relaxed with each column's mean buckling held at zero, so it needn't be a minimum. Rock salt and zinc blende have a quasi-random arrangement of their own. Two cells' levels are lined up by the mean electrostatic potential at their N atoms. There is no vibrational, surface or interface energy.", "known_errors": ["The checks against measurements give mean differences, for r²SCAN+rVV10 unless another method is named. Our marks were set beforehand. A value's is in brackets, and changes between compositions or stresses have to be within 50% of their size, with 80% going the right way.", "The lattice constant a, against AlScN and GaScN films: 0.8% off on 13 values (mark 1%); the changes are 31% off; 9 of 9 go the right way. This met our marks.", "The ratio c/a, against AlScN, AlBN, GaScN and ZnMgO films: 0.9% off on 20 values (mark 1.5%); the changes are 33% off; 12 of 12 go the right way. This met our marks.", "The HSE06 gap, against AlScN, AlBN, AlYN and ZnMgO films: 12% off on 13 values (mark 10%); the changes are 39% off; 7 of 8 go the right way. This missed our marks.", "The dopant's share past which rock salt is lower than wurtzite, against where it first appears in films: 33% off on 4 values (mark 25%). This missed our marks. It's 49% against 35 to 40% in AlScN, 37% against 58% in ZnMgO, and 19% against 30% in AlCrN.", "Other dopants weren't checked, nor the effects of vacancies or strain.", "VASP's r²SCAN+rVV10 differs by 1% on 7 energies (of 339 meV per formula unit on average).", "In undoped crystals, on 33 energies (of 350 meV per formula unit on average), the differences from the RPA are 3% for r²SCAN+rVV10, 5% for r²SCAN, 9% for PBEsol, 6% for LDA and 4% for HSE06.", "A doped cell's stress-free phases are searched twice, the second time harder. So a lower form may remain.", "Another quasi-random arrangement of the dopants changed 36 energies between phases by 5% on average, and 27 meV per formula unit at most."], "energy_over_the_wurtzite_phase_meV_per_formula_unit": {"layered hexagonal (held flat)": {"r²SCAN+rVV10": 302.2, "r²SCAN": 309.9, "PBEsol": 256.5, "LDA": 261.0, "HSE06": 296.5, "methods_agree_on_the_sign": "yes"}, "rock salt": {"r²SCAN+rVV10": 505.9, "r²SCAN": 544.8, "PBEsol": 395.2, "LDA": 395.7, "HSE06": 502.8, "methods_agree_on_the_sign": "yes"}, "zinc blende": {"r²SCAN+rVV10": 45.0, "r²SCAN": 45.2, "PBEsol": 42.9, "LDA": 43.5, "HSE06": 48.8, "methods_agree_on_the_sign": "yes"}}, "lowest_of_these": {"r²SCAN+rVV10": "wurtzite", "r²SCAN": "wurtzite", "PBEsol": "wurtzite", "LDA": "wurtzite", "HSE06": "wurtzite"}, "changes": {"from": "AlN, stress-free", "the layered hexagonal (held flat) phase's energy over the wurtzite phase's, in meV per formula unit": {"r²SCAN+rVV10": 84.8, "r²SCAN": 82.5, "PBEsol": 71.8, "LDA": 79.8, "HSE06": 80.6, "methods_agree_on_the_sign": "yes"}, "the rock salt phase's energy over the wurtzite phase's, in meV per formula unit": {"r²SCAN+rVV10": 205.0, "r²SCAN": 202.6, "PBEsol": 186.5, "LDA": 201.7, "HSE06": 212.4, "methods_agree_on_the_sign": "yes"}, "the zinc blende phase's energy over the wurtzite phase's, in meV per formula unit": {"r²SCAN+rVV10": -2.9, "r²SCAN": -3.1, "PBEsol": -1.6, "LDA": -1.6, "HSE06": -3.5, "methods_agree_on_the_sign": "too close to tell"}, "the wurtzite phase's gap, in eV": {"r²SCAN+rVV10": -1.99, "r²SCAN": -1.98, "PBEsol": -1.79, "LDA": -1.99, "HSE06": -1.89, "methods_agree_on_the_sign": "yes"}, "the wurtzite phase's last filled and first empty levels, in eV": {"HSE06": [0.99, -0.9]}}, "phases": {"wurtzite": {"search": "PET-MAD relaxed 51 starts, of which 51 kept this phase, and r²SCAN+rVV10 refined 2.", "r²SCAN+rVV10": {"a_A": 3.18, "c_A": 5.102, "c_over_a": 1.604, "mean_u": 0.3817, "least_and_most_buckling_of_a_column_A": [0.37, 0.7], "volume_per_cation_site_A3": 22.34, "by_element": {"Al": {"coordination": 4.0, "bond_A": 1.903, "bader_charge_e": 2.49}, "Ga": {"coordination": 4.0, "bond_A": 1.967, "bader_charge_e": 1.63}, "La": {"coordination": 4.0, "bond_A": 2.299, "bader_charge_e": 1.78}, "N": {"coordination": 3.7, "bond_A": 1.911, "bader_charge_e": -2.36}}}, "r²SCAN": {"a_A": 3.185, "c_A": 5.11}, "PBEsol": {"a_A": 3.187, "c_A": 5.105}, "LDA": {"a_A": 3.161, "c_A": 5.065}, "gap_eV": {"r²SCAN+rVV10": 2.9, "r²SCAN": 2.92, "PBEsol": 2.32, "LDA": 2.43, "HSE06": 3.74}}, "layered hexagonal (held flat)": {"r²SCAN+rVV10": {"a_A": 3.37, "c_A": 4.362, "c_over_a": 1.294, "mean_u": 0.5, "least_and_most_buckling_of_a_column_A": [0.0, 0.0], "volume_per_cation_site_A3": 21.46, "by_element": {"Al": {"coordination": 4.2, "bond_A": 1.943, "bader_charge_e": 2.51}, "Ga": {"coordination": 4.5, "bond_A": 2.015, "bader_charge_e": 1.69}, "La": {"coordination": 4.7, "bond_A": 2.313, "bader_charge_e": 1.77}, "N": {"coordination": 4.0, "bond_A": 1.952, "bader_charge_e": -2.38}}}, "r²SCAN": {"a_A": 3.373, "c_A": 4.376}, "PBEsol": {"a_A": 3.384, "c_A": 4.342}, "LDA": {"a_A": 3.359, "c_A": 4.301}, "gap_eV": {"r²SCAN+rVV10": 2.74, "r²SCAN": 2.76, "PBEsol": 2.24, "LDA": 2.37, "HSE06": 3.48}, "last_filled_and_first_empty_levels'_shifts_from_the_wurtzite_phase_eV": {"HSE06": [0.32, 0.07]}}, "rock salt": {"search": "PET-MAD relaxed 51 starts, of which 51 kept this phase, and r²SCAN+rVV10 refined 3.", "r²SCAN+rVV10": {"a_A": 4.21, "volume_per_cation_site_A3": 18.65, "by_element": {"Al": {"coordination": 5.4, "bond_A": 2.036, "bader_charge_e": 2.52}, "La": {"coordination": 5.9, "bond_A": 2.36, "bader_charge_e": 1.79}, "Ga": {"coordination": 5.2, "bond_A": 2.07, "bader_charge_e": 1.69}, "N": {"coordination": 5.2, "bond_A": 2.046, "bader_charge_e": -2.39}}}, "r²SCAN": {"a_A": 4.22}, "PBEsol": {"a_A": 4.21}, "LDA": {"a_A": 4.176}, "gap_eV": {"r²SCAN+rVV10": 3.23, "r²SCAN": 3.21, "PBEsol": 2.74, "LDA": 2.73, "HSE06": 3.91}, "last_filled_and_first_empty_levels'_shifts_from_the_wurtzite_phase_eV": {"HSE06": [-0.06, 0.12]}}, "zinc blende": {"search": "PET-MAD relaxed 51 starts, of which 51 kept this phase, and r²SCAN+rVV10 refined 2.", "r²SCAN+rVV10": {"a_A": 4.473, "volume_per_cation_site_A3": 22.37, "by_element": {"Al": {"coordination": 4.0, "bond_A": 1.904, "bader_charge_e": 2.48}, "La": {"coordination": 4.0, "bond_A": 2.302, "bader_charge_e": 1.79}, "Ga": {"coordination": 4.0, "bond_A": 1.965, "bader_charge_e": 1.6}, "N": {"coordination": 3.7, "bond_A": 1.912, "bader_charge_e": -2.35}}}, "r²SCAN": {"a_A": 4.48}, "PBEsol": {"a_A": 4.48}, "LDA": {"a_A": 4.445}, "gap_eV": {"r²SCAN+rVV10": 3.07, "r²SCAN": 3.09, "PBEsol": 2.47, "LDA": 2.58, "HSE06": 3.86}, "last_filled_and_first_empty_levels'_shifts_from_the_wurtzite_phase_eV": {"HSE06": [-0.34, -0.22]}}}, "r²SCAN+rVV10_structure_of_the_wurtzite_phase": {"cell_A": [[9.54, 0.0, 0.0], [0.0, 11.016, 0.0], [0.0, 0.0, 10.203]], "fractional_positions": {"Al": "0.0002 0.0012 0.9994; 0.1636 0.2452 0.9985; 0.9969 0.1590 0.2474; 0.1638 0.4050 0.2378; 0.9958 0.9998 0.4994; 0.1556 0.2460 0.4945; 0.0015 0.1648 0.7496; 0.1622 0.4128 0.7608; 0.0070 0.5059 0.9940; 0.1592 0.7581 0.9959; 0.0051 0.6798 0.2448; 0.1632 0.9278 0.2481; 0.9980 0.5010 0.5110; 0.1634 0.7617 0.5080; 0.0015 0.6701 0.7530; 0.1652 0.9223 0.7505; 0.3312 0.0032 0.9993; 0.5008 0.2429 0.9996; 0.3295 0.1692 0.2463; 0.5057 0.3947 0.2364; 0.5112 0.2437 0.4924; 0.3318 0.1686 0.7469; 0.3330 0.4854 0.9935; 0.4998 0.7592 0.9863; 0.4957 0.9303 0.2478; 0.4998 0.7620 0.5235; 0.4994 0.9256 0.7517; 0.8342 0.2444 0.9912; 0.6702 0.1559 0.2483; 0.6714 0.9980 0.4985; 0.8335 0.2458 0.5128; 0.6666 0.1640 0.7486; 0.8381 0.4149 0.7495; 0.6647 0.4981 0.9850; 0.8377 0.7536 0.9924; 0.8403 0.9196 0.2473; 0.6721 0.4967 0.5235; 0.8363 0.7507 0.5138; 0.6684 0.6706 0.7493; 0.8349 0.9199 0.7503", "Ga": "0.3324 0.0042 0.4982; 0.5016 0.4085 0.7595; 0.3288 0.6713 0.7623; 0.6676 0.0001 0.0010", "La": "0.3243 0.6597 0.2370; 0.3359 0.4903 0.5025; 0.8399 0.4137 0.2556; 0.6609 0.6748 0.2570", "N": "0.9998 0.0023 0.1875; 0.1573 0.2411 0.1858; 0.9922 0.1628 0.4387; 0.1297 0.4030 0.4217; 0.9996 0.0016 0.6872; 0.1653 0.2519 0.6854; 0.0017 0.1637 0.9350; 0.1619 0.4089 0.9429; 0.0365 0.5236 0.1755; 0.1455 0.7759 0.1778; 0.0001 0.6674 0.4411; 0.1600 0.9225 0.4376; 0.0068 0.5037 0.6978; 0.1606 0.7576 0.6953; 0.0011 0.6696 0.9352; 0.1667 0.9220 0.9367; 0.3286 0.0074 0.1899; 0.5046 0.2311 0.1868; 0.3323 0.1775 0.4355; 0.5420 0.4024 0.4224; 0.3316 0.0035 0.6912; 0.5006 0.2445 0.6817; 0.3317 0.1678 0.9367; 0.5013 0.4063 0.9441; 0.3364 0.4542 0.1803; 0.4934 0.7848 0.1638; 0.3347 0.6954 0.4679; 0.5058 0.9195 0.4389; 0.3288 0.4978 0.7270; 0.5004 0.7587 0.7088; 0.3289 0.6647 0.9586; 0.4949 0.9253 0.9344; 0.6699 0.9949 0.1951; 0.8325 0.2217 0.1750; 0.6752 0.1612 0.4390; 0.8347 0.4153 0.4876; 0.6683 0.9997 0.6873; 0.8342 0.2455 0.6986; 0.6654 0.1679 0.9338; 0.8394 0.4159 0.9428; 0.6424 0.4890 0.1629; 0.8546 0.7637 0.1761; 0.6638 0.6665 0.4913; 0.8340 0.9112 0.4394; 0.6674 0.4996 0.7084; 0.8383 0.7539 0.6984; 0.6680 0.6701 0.9401; 0.8376 0.9188 0.9361"}}, "run_times": ["one phase's search with PET-MAD, and its r²SCAN+rVV10 relaxations in our DFT code, 6 runs (96 atoms): 107 to 266 s each on 8 vCPUs (AMD EPYC 9755, Intel Xeon).", "one route's r²SCAN+rVV10 relaxations and elastic bands in our DFT code, with starts and steps from PET-MAD (96 atoms): 677 s on 8 vCPUs (AMD EPYC 9755).", "r²SCAN+rVV10 single points in our DFT code, with a search for lower electronic states and Bader charges (96 atoms): 434 s on 8 vCPUs (AMD EPYC 9755).", "the phases, bands and saddle relaxed again in r²SCAN, in our DFT code, with steps from PET-MAD (96 atoms): 367 s on 8 vCPUs (AMD EPYC 9755).", "r²SCAN single points in our DFT code, with a search for lower electronic states (96 atoms): 142 s on 8 vCPUs (AMD EPYC 9755).", "the phases, bands and saddle relaxed again in PBEsol, in our DFT code, with steps from PET-MAD (96 atoms): 502 s on 8 vCPUs (AMD EPYC 9755).", "PBEsol single points in our DFT code, with a search for lower electronic states (96 atoms): 78 s on 8 vCPUs (AMD EPYC 9755).", "the phases, bands and saddle relaxed again in LDA, in our DFT code, with steps from PET-MAD (96 atoms): 383 s on 8 vCPUs (AMD EPYC 9755).", "LDA single points in our DFT code, with a search for lower electronic states (96 atoms): 67 s on 8 vCPUs (AMD EPYC 9755).", "HSE06 single points in our DFT code, with a search for lower electronic states (96 atoms): 34 s on one H100."]}